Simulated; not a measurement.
{"formula": "Cu7Ag", "space_group": "Cmmm", "property": "orbital make-up of the electronic states", "method": {"name": "r²SCAN, with Löwdin's projections of the states", "program": "our DFT code", "known_error": "In our tests on 61 crystals, our DFT code and VASP agreed within 0.05 eV on a centre and 1 point on a share nine times in ten, but another choice of orbitals often changes a share by 10 to 60% of itself, and typically moves a centre by 0.1 eV, or by 0.3 for an early metal's d and 0.7 for a metal's p."}, "notes": ["Our DFT code projects the states on free atoms' orbitals, made orthogonal by Löwdin's method, and our own script averages over energy, so counts and shares are approximate.", "A shell's centre is the mean energy of the middle 80% of its filled states, over all its element's atoms, and its marks are the means around their 10% and 90% points. Its count includes its share of the bonds, so a formally empty shell has one too.", "Energies are from the Fermi level, and states are counted down to −12 eV. A shell may have gaps between its marks, so its centre is a mean and needn't be a level. Weight in a distant band can pull a mark far out, and the centre too.", "Densities of states are of both spins, and are converged to about 5%, except beside narrow peaks and in dips. Those at the Fermi level are averaged over about 0.1 eV, so beside a steep edge they take in its tail."], "caution": "Some of these results are doubtful; see the notes after them.", "structure": {"cell": {"a": 5.184, "b": 7.229, "c": 5.215}, "sites": [["Cu", "2a", 0, 0, 0], ["Cu", "2b", 0.5, 0, 0], ["Cu", "2c", 0.5, 0, 0.5], ["Cu", "8m", 0.25, 0.25, 0.239], ["Ag", "2d", 0, 0, 0.5]], "relaxed_in": "r²SCAN", "starting_structure": "a calculated one from the Open Quantum Materials Database"}, "values": {"filled_shells": {"Cu 3d": {"electrons_per_atom": 9.8, "centre_eV": -2.89, "lower_mark_eV": -4.4, "upper_mark_eV": -1.8}, "Ag 4d": {"electrons_per_atom": 9.8, "centre_eV": -5.55, "lower_mark_eV": -6.4, "upper_mark_eV": -2.9}}, "states_at_the_fermi_level_per_eV_per_atom": 0.28, "mean_states_per_eV_per_atom_in_ranges_from_the_fermi_level": {"−1.5 to 0 eV": 0.33, "−0.3 to 0 eV": 0.29, "0 to 0.3 eV": 0.28, "0 to 1.5 eV": 0.26}, "shares_at_the_fermi_level_percent": {"Cu 3d": 29, "Ag 4d": 2, "the rest": 68}, "states_at_the_fermi_level_per_eV_per_atom_of_its_element": {"Cu 3d": 0.094, "Ag 4d": 0.054}}, "ground_state": {"method": "r²SCAN", "program": "our DFT code", "energy_above_hull_meV_per_atom": 64, "magnetic_order": "none"}, "notes_on_the_results": {"notes": ["Within 1.5 eV of the Fermi level the density of states, per eV and atom and averaged over about 0.1 eV, is highest (0.50) at the lower end of that range. Within 1.5 eV of the Fermi level it is lowest (0.24) at +1.10 eV.", "The rest of the states lies in shells that aren't named, such as most elements' outer s, or in no orbital, as between the atoms. At the Fermi level it is so large that the named shells are a poor description. Most metals' empty p shells aren't projected on, so their neighbours' counts and shares take in part of that weight.", "The remaining notes are on the crystal's structure and ground state.", "Another structure of this formula, one from OQMD in space group Pmmm, lies 13 meV per atom below the crystal."]}, "run_times": {"this_property": ["Our DFT code, r²SCAN single point with density of states (8 atoms, 567 k-points, 3,328-point k-mesh for the density of states): 25 s on 16 vCPUs (AMD EPYC)."]}}